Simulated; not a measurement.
{"formula": "SrEuBr4", "space_group": "P2/m", "property": "refractive index and optical absorption", "method": {"name": "r²SCAN+rVV10 by independent particles, moved to HSE06's gap, without excitons, local fields, phonons or spin–orbit coupling", "program": "dft", "known_error": "We have no test on magnets, and in our tests on 54 other crystals with direct gaps over 1.2 eV, it missed the refractive index measured below the gap by 3% on average."}, "notes": ["The onsets share the error of HSE06's gap. In our tests on three rock-salt chalcogenides of divalent europium, HSE06's gap was 1 to 1.5 eV narrower than the measured one, and we have no test on its other compounds.", "The remaining notes are on the crystal's structure and ground state.", "r²SCAN can make the volume of a compound of divalent Eu 5% too small.", "r²SCAN puts europium's filled 4f states too high, so the real gap may be much wider than r²SCAN's.", "r²SCAN+rVV10 can choose the wrong magnetic order, or give one to a crystal that really has none."], "caution": "Some of these results are doubtful; see the notes after them.", "values": {"refractive_index_at_long_wavelengths": 1.73, "electronic_permittivity": 3.0, "refractive_index_at_589_nm": 1.76, "refractive_index_at_589_nm_by_polarisation": {"perpendicular to the bc plane": 1.73, "along c": 1.77, "along b": 1.78}, "birefringence_at_long_wavelengths": 0.043, "birefringence_at_589_nm": 0.05, "abbe_number": 30, "onset_of_direct_absorption_at_1_per_μm_eV": 3.58, "onset_above_band_gap_eV": 0.13, "onset_of_direct_absorption_at_10_per_μm_eV": 7.55, "direct_absorption_at_589_nm_per_μm": 0, "efficiency_of_an_ideal_solar_cell_0.5_μm_thick_by_direct_absorption_percent": 1.0}, "structure": {"cell": {"a": 6.329, "b": 4.603, "c": 7.979, "beta": 114.86}, "sites": [["Sr", "1a", 0, 0, 0], ["Eu", "1f", 0, 0.5, 0.5], ["Br", "2m", 0.2597, 0, 0.751], ["Br", "2n", 0.2592, 0.5, 0.2554]], "relaxed_in": "r²SCAN+rVV10", "starting_structure": "a calculated one from the Alexandria database"}, "ground_state": {"method": "r²SCAN+rVV10", "program": "dft", "energy_above_hull_meV_per_atom": 57, "magnetic_order": "ferromagnetic", "kind_of_order_is_decided_in_this_method": false}, "notes_on_the_results": {"notes": ["Every transition is moved up by 2.08 eV, which makes the least direct gap 3.44 eV, as in HSE06. That is also its band gap.", "The transition across r²SCAN+rVV10's least direct gap, at Γ, is weak: its Kane energy 2|p|²/m is 0.13 eV, as a mean over polarisations. That is summed over the 2 transitions within about 0.03 eV of the lowest. No transition at that point up to 3.0 eV higher has a mean Kane energy of 1 eV.", "Some polarisation reaches 1 per μm at 3.50 eV, and at 3.63 eV all of them do, a spread of 0.13 eV. The first polarisation lies along b and the last at 28° from c, 90° apart.", "Up to 10 eV, the mean ε₂, smoothed by 0.1 eV, has peaks of 0.63 at 4.3 eV, 0.35 at 6.5 eV and 4.7 at 8.9 eV.", "The shift exceeds the gap that it corrects, so the strength of the absorption near the edge is uncertain. Where that absorption is strong, the index is uncertain too, even at long wavelengths. In a magnet one shift for all transitions is crude, and those within an ion's own shell, which colour many such crystals, are missing. Local fields would lower the index and the absorption most for light polarised perpendicular to its layers. In our tests on four layered semiconductors, that index less the one within the layers was 0.2 to 0.6 too high, so a large birefringence may be half the real one, and a small one many times too small or of the wrong sign. r²SCAN+rVV10 misplaces the f levels of Eu, so the transitions from or to them are unreliable.", "The remaining notes are on the crystal's structure and ground state.", "The magnetic order is undecided, since the lowest states are too close to rank with confidence.", "The gap depends on the order: in r²SCAN+rVV10 and on the same k-points, another state, with opposed spins and no net moment, has a gap that is 0.11 eV wider."]}, "run_times": {"this_property": ["HSE06 single point with band energies (6 atoms, 36 k-points, bands at 5 k-points, spin-polarised): 26 s on 16 vCPUs (Intel Xeon).", "r²SCAN+rVV10 single point with independent-particle optics (6 atoms, 192 k-points, 48-point k-mesh for the optics, 85 bands, k·p interpolation between the k-points, spin-polarised): 27 s on 16 vCPUs (Intel Xeon).", "r²SCAN+rVV10 single point with independent-particle optics (6 atoms, 192 k-points, 1 k-point for the optics, 28 empty bands, spin-polarised): 37 s on 16 vCPUs (Intel Xeon).", "Together these used 24 vCPU-minutes."]}}